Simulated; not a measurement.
{"formula": "K2W3O9(TeO3)", "space_group": "P2_1/c", "property": "Bader charges", "method": {"name": "r²SCAN, with Bader's analysis of the density", "program": "our DFT code", "known_error": "In our tests on over 100 crystals, our DFT code's and VASP's mean charges of an element differed by 0.01 e in the median, and by about 0.3 e at most, in perchlorates, where our DFT code's match a calculation with all the electrons."}, "notes": ["Sites are numbered by element in the order of the structure's list, and are given only where an element's atoms differ by 0.05 e or more.", "A Bader charge is not an oxidation state: in a salt it's usually smaller, and in an alloy it also counts how the atoms share the space.", "Our own script averages the atoms' charges, and gives any maximum of the density on a bond between two like atoms of a non-metal or metalloid to those atoms.", "The values leave out spin–orbit coupling.", "The remaining notes are on the crystal's structure and ground state.", "The gap in r²SCAN is typically 20 to 30% too narrow, by our tests.", "With spin–orbit coupling a gap in r²SCAN is usually too narrow, so it needn't be nearer the real one than the gap without."], "caution": "The crystal's structure or ground state is in some doubt; see the notes after the results.", "values": {"mean_charges_e": {"K": 0.9, "W": 3.13, "Te": 2.42, "O": -1.14}, "charges_of_unlike_sites_e": {"O1": -1.12, "O2": -1.16, "O3": -1.03, "O4": -1.25, "O5": -1.01, "O6": -1.17, "O7": -0.99, "O8": -1.24, "O9": -1.15, "O10": -1.13, "O11": -1.14, "O12": -1.25}, "mean_basin_volumes_Å3": {"K": 21.2, "W": 8.9, "Te": 16.5, "O": 15.3}}, "structure": {"cell": {"a": 7.306, "b": 11.76, "c": 14.555, "beta": 119.47}, "sites": [["K", "4e", 0.1251, 0.0627, 0.3805], ["K", "4e", 0.1674, 0.0454, 0.9181], ["W", "4e", 0.1693, 0.2489, 0.6605], ["W", "4e", 0.2998, 0.7415, 0.3183], ["W", "4e", 0.35, 0.7021, 0.0778], ["Te", "4e", 0.448, 0.5066, 0.6986], ["O", "4e", 0.0377, 0.7325, 0.9755], ["O", "4e", 0.0492, 0.6882, 0.3036], ["O", "4e", 0.1631, 0.1161, 0.7147], ["O", "4e", 0.1944, 0.0794, 0.1329], ["O", "4e", 0.2296, 0.6158, 0.7854], ["O", "4e", 0.2544, 0.6951, 0.186], ["O", "4e", 0.3068, 0.5574, 0.0522], ["O", "4e", 0.3395, 0.6202, 0.5962], ["O", "4e", 0.3786, 0.1973, 0.3142], ["O", "4e", 0.3998, 0.2231, 0.6457], ["O", "4e", 0.4071, 0.7378, 0.9702], ["O", "4e", 0.4308, 0.5771, 0.3695]], "relaxed_in": "r²SCAN", "starting_structure": "a measured one from the Crystallography Open Database"}, "ground_state": {"method": "r²SCAN", "program": "our DFT code", "energy_above_hull_meV_per_atom": 0, "magnetic_order": "none"}, "notes_on_the_results": {"notes": ["The remaining notes are on the crystal's structure and ground state.", "The ground state's band edges weren't searched for again with spin–orbit coupling, so its gap with that may be too wide."]}, "run_times": {"this_property": ["Our DFT code, r²SCAN single point with Bader charges (72 atoms, 40 k-points): 66 s on 16 vCPUs (Intel Xeon)."]}}